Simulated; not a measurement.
{"formula": "PuZnPO", "space_group": "R-3m", "property": "magnetic ground state among collinear orders", "method": {"name": "r²SCAN", "program": "dft", "known_error": "On compounds of Ce, Yb and the actinides in our tests, it told rightly whether a magnet has a net moment or is an antiferromagnet in 29 of 41, and gave moments to 30 of 43 that have no magnetic order."}, "notes": ["The moments are spins alone, and a site's is that within a sphere whose radius is about 0.4 of its atom's shortest bond.", "The values with spin–orbit coupling rest on a further run, with no atom moved and the spins started along c. All the others leave it out. A small change in an actinide's spin doesn't show that the coupling matters little.", "A partly filled 5f shell has several states in r²SCAN, and a calculation can end in one that is up to 0.1 eV per atom above the lowest, with another gap and another ranking of the magnetic orders.", "The moments on plutonium are the spins alone, without the orbital moment, which opposes the spin and is usually as large or larger. The real moments on plutonium, and their order, may be quite different, or they may vanish. With five 5f electrons plutonium's real moment is about 1 μB at most, and with six it is zero, so a larger spin here doesn't mean a larger real moment.", "The fillings of the 5f orbitals in these states weren't compared, so some of the difference between them may not be a coupling of the spins.", "r²SCAN puts the filled 5f levels of plutonium too high and the empty ones too low, so the real gap may be much wider than r²SCAN's.", "The ground state's two gaps alone don't show whether spin–orbit coupling has inverted the bands."], "caution": "Some of these results are doubtful; see the notes after them.", "structure": {"cell": {"a": 3.947, "c": 30.783}, "sites": [["Pu", "6c", 0, 0, 0.1183], ["Zn", "6c", 0, 0, 0.3036], ["P", "6c", 0, 0, 0.3861], ["O", "6c", 0, 0, 0.1941]], "relaxed_in": "r²SCAN", "starting_structure": "a calculated one, made by putting other elements into a structure from the Materials Project or the Crystallography Open Database and relaxing it with the learned potential PET-OMat"}, "values": {"magnetic_order": "antiferromagnetic", "kind_of_order_is_decided_in_this_method": true, "net_moment_μB_per_formula_unit": 0.0, "site_moments_μB": {"Pu": [4.32, -4.32]}, "with_spin_orbit": {"sizes_of_spin_moments_μB": {"Pu": 4.15}}, "without_it_on_the_same_k_points": {"sizes_of_spin_moments_μB": {"Pu": 4.32}}, "list_of_orders": [{"order": "the ground state's order (spins opposed in 1/3 of the Pu–Pu pairs at 3.73 Å and all at 7.26 Å)", "energy_meV_per_magnetic_atom": -36}, {"order": "spins opposed in 1/3 of the Pu–Pu pairs at 3.73 Å and none at 7.26 Å", "energy_meV_per_magnetic_atom": -33}, {"order": "spins opposed in 2/3 of the Pu–Pu pairs at 3.73 Å and all at 7.26 Å", "energy_meV_per_magnetic_atom": -29}, {"order": "spins opposed in none of the Pu–Pu pairs at 3.73 Å and all at 7.26 Å", "energy_meV_per_magnetic_atom": -15.5}, {"order": "spins opposed in all of the Pu–Pu pairs at 3.73 Å and none at 7.26 Å", "energy_meV_per_magnetic_atom": -5.1}, {"order": "parallel spins", "energy_meV_per_magnetic_atom": 0}]}, "ground_state": {"method": "r²SCAN", "program": "dft", "energy_above_hull_meV_per_atom": 0}, "notes_on_the_results": {"notes": ["By their coarse meshes of k-points, the list's energies can be several meV off.", "Spins are opposed in 1/3 of the Pu–Pu pairs at 3.75 Å and in 2/3 at 3.95 Å. The spins form (012) layers 1.6 to 1.8 Å apart, two up and two down.", "This is the lowest state found from nine collinear starts. The list's distances and energies, per Pu, are from rougher runs with fewer k-points, on the structure to which parallel spins first relaxed. With the two compared states relaxed and with the full k-points, this state lies 28 meV per Pu below parallel spins. The list leaves out further states, from +1.5 up.", "Parallel spins gain 16.8 meV per Pu by a distortion that changes the crystal's symmetry, to which an opposed order led, and the comparison allows for that. Much of that gain may come from another filling of the f orbitals, and not from the atoms' moves.", "In its magnetic order, a distortion strains the crystal by up to 0.6% and shifts atoms by up to 0.02 Å, which is averaged out in the structure that is given."]}}